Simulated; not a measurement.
{"formula": "Cs2BaHgBr6", "space_group": "P2_1/c", "property": "orbital make-up of the electronic states", "method": {"name": "r²SCAN+rVV10, with Löwdin's projections of the states", "program": "our DFT code", "known_error": "In our tests on 61 crystals, our DFT code and VASP agreed within 0.05 eV on a centre and 1 point on a share nine times in ten, but another choice of orbitals often changes a share by 10 to 60% of itself, and typically moves a centre by 0.1 eV, or by 0.3 for an early metal's d and 0.7 for a metal's p."}, "notes": ["Our DFT code projects the states on free atoms' orbitals, made orthogonal by Löwdin's method, and our own script averages over energy, so counts and shares are approximate.", "A shell's centre is the mean energy of the middle 80% of its filled states, over all its element's atoms, and its marks are the means around their 10% and 90% points. Its count includes its share of the bonds, so a formally empty shell has one too.", "Energies are from the valence-band top, and states are counted down to −17 eV. A shell may have gaps between its marks, so its centre is a mean and needn't be a level. Weight in a distant band can pull a mark far out, and the centre too.", "The shares of the highest filled and the lowest empty state are means over any states that are degenerate with them. Those within 0.3 eV can differ, since a flatter band nearby can outweigh that state.", "The empty d shell of Ba is projected on for the shares, and not for the counts.", "The empty d shell of Cs isn't projected on, so the other atoms' shares take in part of that weight.", "The d shell of Ba is wide enough to take in part of the neighbours' states, so its weight in the filled states can be too high.", "These states are calculated without spin–orbit coupling, which would split Ba 5p, Br 4p, Cs 5p and Hg 5d.", "The remaining notes are on the crystal's structure and ground state.", "The gap of a halide in r²SCAN+rVV10 is typically 25 to 35% too narrow, by our tests."], "caution": "Some of these results are doubtful; see the notes after them.", "values": {"filled_shells": {"Cs 5p": {"electrons_per_atom": 6.0, "centre_eV": -6.53, "lower_mark_eV": -6.6, "upper_mark_eV": -6.5}, "Ba 5p": {"electrons_per_atom": 6.0, "centre_eV": -11.16, "lower_mark_eV": -12.0, "upper_mark_eV": -11.1}, "Hg 5d": {"electrons_per_atom": 10.0, "centre_eV": -5.22, "lower_mark_eV": -5.4, "upper_mark_eV": -4.2}, "Br 4p": {"electrons_per_atom": 5.7, "centre_eV": -0.96, "lower_mark_eV": -2.5, "upper_mark_eV": -0.3}}, "shares_within_0.3_eV_of_the_valence_band_top_percent": {"Br 4p": 88, "Hg 5d": 8, "Ba 5d": 2, "the rest": 3}, "shares_within_0.3_eV_of_the_conduction_band_bottom_percent": {"Br 4p": 30, "Ba 5d": 9, "the rest": 61}, "shares_of_the_highest_filled_state_percent": {"Br 4p": 89, "Hg 5d": 9, "the rest": 2}, "shares_of_the_lowest_empty_state_percent": {"Br 4p": 24, "Ba 5d": 17, "the rest": 58}}, "structure": {"cell": {"a": 7.943, "b": 8.364, "c": 14.068, "beta": 123.64}, "sites": [["Cs", "4e", 0.2753, 0.0684, 0.7522], ["Ba", "2a", 0, 0, 0], ["Hg", "2d", 0.5, 0, 0.5], ["Br", "4e", 0.1957, 0.005, 0.2649], ["Br", "4e", 0.2425, 0.681, 0.0349], ["Br", "4e", 0.3589, 0.2121, 0.0368]], "relaxed_in": "r²SCAN+rVV10", "starting_structure": "a calculated one from the Alexandria database"}, "ground_state": {"method": "r²SCAN+rVV10", "program": "our DFT code", "energy_above_hull_meV_per_atom": 61, "magnetic_order": "none"}, "notes_on_the_results": {"notes": ["The highest energy at which Cs 5p holds most of the states is −6.47 eV, and the next band begins 1.00 eV above that. The highest energy at which Ba 5p holds most of the states is −11.12 eV, and the next band begins 4.50 eV above that.", "The rest of the states lies in shells that aren't named, such as most elements' outer s, or in no orbital, as between the atoms. At the conduction-band bottom it is so large that the named shells are a poor description. Most metals' empty p shells aren't projected on, so their neighbours' counts and shares take in part of that weight."]}, "run_times": {"this_property": ["Our DFT code, r²SCAN+rVV10 single point with density of states, 2 runs (20 atoms, 36 k-points, 245-point k-mesh for the density of states): 58 s to 2.3 min each on 16 vCPUs (Intel Xeon).", "Of these, the runs added for the analysis of the shells (methods run: r²SCAN+rVV10) used 15 vCPU-minutes.", "Of these, the runs added for the analysis of the band edges (methods run: r²SCAN+rVV10) used 37 vCPU-minutes.", "A calculation may also rest on runs that weren't added for it."]}}